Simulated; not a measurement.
{"formula": "AgMn(SO4)2", "space_group": "C2/m", "property": "electric field gradients and quadrupole couplings", "method": {"name": "r²SCAN+U (U = 1.7 eV on Mn)", "program": "dft", "known_error": "In our tests on 74 crystals, none a known magnet or with a U, 83 quadrupole couplings lay typically 10% from the measured ones, but small ones can be far off, and in four salts with nearly degenerate d orbitals Fe's Mössbauer splittings were mostly 1.6 to 3 times too large."}, "notes": ["The gradients are for atoms at rest. Vzz is the tensor's principal value of largest size. A coupling is the size of eQVzz/h, for the isotope's tabulated quadrupole moment Q (Stone, IAEA, INDC(NDS)-0833, 2021). A site's number counts its element's sites in the structure's order.", "The gradients are those of the magnetic state, whose order, uneven filling of the orbitals or slight distortion can give a site a gradient or an asymmetry that the structure's symmetry forbids. Where it makes a site's atoms differ, the largest is given. An NQR line leaves out the hyperfine field of that order, which would split it.", "The remaining notes are on the crystal's structure and ground state.", "In our tests on oxides, the gap in r²SCAN with a U missed measured ones by 0.5 eV on average, and was about as often too wide as too narrow.", "r²SCAN+U can choose the wrong magnetic order, or give one to a crystal that really has none."], "caution": "Some of these results are doubtful; see the notes after them.", "values": {"sites": {"Ag": {"Vzz_1e21_V_per_m2": -4.94, "asymmetry": 0.49}, "Mn": {"Vzz_1e21_V_per_m2": 5.61, "asymmetry": 0.05, "Vzz_axis": "towards a neighbouring O", "isotope": "55Mn", "quadrupole_coupling_size_MHz": 44.7, "highest_NQR_line_MHz": 13.4}, "S": {"Vzz_1e21_V_per_m2": -2.91, "asymmetry": 0.92, "isotope": "33S", "quadrupole_coupling_size_MHz": 4.89, "highest_NQR_line_MHz": 2.77}, "O1": {"Vzz_1e21_V_per_m2": 15.0, "asymmetry": 0.42, "isotope": "17O", "quadrupole_coupling_size_MHz": 9.28, "highest_NQR_line_MHz": 2.7}, "O2": {"Vzz_1e21_V_per_m2": 13.1, "asymmetry": 0.24, "isotope": "17O", "quadrupole_coupling_size_MHz": 8.11, "highest_NQR_line_MHz": 2.41}, "O3": {"Vzz_1e21_V_per_m2": 14.1, "asymmetry": 0.31, "isotope": "17O", "quadrupole_coupling_size_MHz": 8.73, "highest_NQR_line_MHz": 2.57}}}, "structure": {"cell": {"a": 7.856, "b": 5.299, "c": 7.243, "beta": 93.5}, "sites": [["Ag", "2a", 0, 0, 0], ["Mn", "2c", 0, 0, 0.5], ["S", "4i", 0.3628, 0, 0.7221], ["O", "4i", 0.2381, 0, 0.5562], ["O", "4i", 0.2833, 0, 0.8966], ["O", "8j", 0.029, 0.2715, 0.2945]], "relaxed_in": "r²SCAN+U (U = 1.7 eV on Mn)", "starting_structure": "a calculated one, made by putting other elements into a structure from the Materials Project or the Crystallography Open Database and relaxing it with the learned potential PET-OMat"}, "ground_state": {"method": "r²SCAN+U", "program": "dft", "energy_above_hull_meV_per_atom": 0, "magnetic_order": "antiferromagnetic"}, "notes_on_the_results": {"notes": ["By Löwdin's projections, Mn's d orbitals hold 4.94 electrons, and dxy + dx²−y² − (dxz + dyz)/2 − dz² is +0.43, with z along the axis of Vzz. These counts move charge from anions to cations, so they compare only between sites with like neighbours, and to about 0.03 electron. A positive imbalance makes Vzz more positive, but uneven p orbitals, which aren't counted, often outweigh it.", "Where the asymmetry is near 1, Vzz's sign and axis say little.", "The remaining notes are on the crystal's structure and ground state.", "The electrons with a U may settle in several states, and this is the lowest that a search found in this cell."]}, "run_times": {"this_property": ["r²SCAN+U single point with electric field gradients (24 atoms, 144 k-points, spin-polarised): 31 s on 16 vCPUs (AMD EPYC).", "r²SCAN+U single point (24 atoms, 144 k-points, spin-polarised): 43 s on 16 vCPUs (AMD EPYC).", "Together these used 20 vCPU-minutes."]}}